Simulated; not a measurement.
{"step": "RhCl(CO)2* → Rh(CO)2* + Cl*", "covered_by": "C2H5*, 4 in the cell, or 4.0 a nm²", "face": "RhAl(110)", "about": "Part of a network of reactions for the thermal atomic layer deposition of RhAl on itself. The slab was cut from the crystal at rev-vdW-DF2's lattice (a = 2.990 Å), and is 6.4 Å thick, with its lowest 50% of atoms held and Al and Rh outermost. In rev-vdW-DF2 it had the lowest surface energy of 8 endings of 5 low-index faces that aren't polar, each in its smallest cell, at chemical potentials midway between those of the film's equilibria with its two neighbouring solids. In rev-vdW-DF2's tests of this slab with Cl, CO and an adatom, a finer k-mesh than the energies' moved an energy of adsorption by up to 0.04 eV (2.3%), a wider cell (where the site was the same) by 0.009 eV (0.5%), and more held layers by 0.06 eV (3.7%), where the percentages are of those energies' mean size.", "method": "Plane-wave PAW DFT in our DFT code. rev-vdW-DF2 made the structures and vibrations, from starts that learned potentials proposed, and r²SCAN+rVV10, optB88-vdW and RPBE are single points on those structures. optB88-vdW is close kin to rev-vdW-DF2, so their agreement shows little. RPBE has no dispersion, so it binds large fragments too weakly, to the slab and to each other. A star marks what is adsorbed. Energies are electronic, with no zero-point energy unless they say so. PET-MAD ran with D3 dispersion. The slab is Al32Rh32, with its lowest 32 atoms held, in a cell of 1.01 nm² by 25 Å, with a dipole correction. Its k-mesh is 2×2 shifted for structures and 3×3 for energies, which are extrapolated from a Gaussian smearing of 0.2 eV. Each energy had a search for lower electronic states. rev-vdW-DF2's also tested for a magnet, and the other methods have spin only where it found one. In a bond or a structure the slab's atoms are marked (s) and the layer's (l), and z is from the slab's highest atom under the layer alone. Atoms count as bonded within 1.22 times the sum of their covalent radii plus 0.1 Å, and hollows of different stacking aren't told apart. Wavenumbers are with the slab held still, so by the reduced mass the stretch of a bond to one of its atoms is too low, by up to about half where that atom is much the lighter. The layer is held still too, so the stretch of a heavy atom's bond to one of its light atoms can be several times too low. The layer's copies are spectators, and whatever the equation names is added to them. Every structure has that same count, which stay whole on the slab but are arranged anew, and its energy is taken against the layer alone, as its own search arranged it, which needn't be the lowest way. What is added can squeeze the spectators into the rest of a small cell, which can cost more than on a wide face at this coverage. Only a metal atom that is added, bare or in a complex, may bond to spectators, and not if one of its ligands is their like. Any other bond to one counts as another species, and so as another step. Whether such a layer would form, or last at a process's temperature, isn't tested here. Each reactant and product is at its lowest found, in a cell of its own with the whole layer. But RhCl(CO)2* was sought by landing the free molecule, so a lower form may lie behind a barrier. A path may pass through such a form, and the values still count from the given one.", "the_layer_alone_in_rev-vdW-DF2": {"copies_by_their_bonds": {"C to 1 Rh": 4}}, "search": "The learned potential PET-MAD began 18 scans and 40 guesses with the bonds half made, tried tops in 64 further arrangements of the spectators, and refined the lowest. DFT tried 3 of its lowest paths, and a lower one may exist. Moves between sites, of the spectators too, are taken to be faster than the step.", "known_errors": ["Against 15 barriers of small molecules on Ru, Rh, Ir and NiAl, derived from measurements (three are those of functionals that match molecular beams, one of them RPBE), the mean absolute error was 0.41 eV (46% of the mean size) in rev-vdW-DF2, 0.50 (55%) in r²SCAN+rVV10, 0.35 (39%) in optB88-vdW and 0.16 (18%) in RPBE. On average rev-vdW-DF2 put the 7 from the gas 0.56 eV (77%) too low, the 5 splittings on the surface 0.29 eV (31%) too low and the 3 recombinations 0.28 eV (22%) too high. In rev-vdW-DF2, 29 differences between them of over 0.2 eV (0.87 on average) were 58% off, and 86% had the right sign. So rev-vdW-DF2 missed our pass mark (0.2 eV and 25%, with differences under 50% off and 85% right in sign). RPBE met it. Trends between faces are barely tested. No measured case had a halogen, a precursor or a large ligand, or was on Mo or a silicide.", "In all 26 whole reactions that were checked against tabulated enthalpies (of metal halides, carbonyls and RuO₄), all four methods put the way from the gaseous precursor to the film too far uphill, by a mean 1.6 to 1.9 eV a molecule (47% to 57% of the mean size). Their spread doesn't show this error, and how it's shared among the steps is unknown.", "That check is of clean faces. Among spectators only two values were checked, water's binding among O on Ru and CO's barrier to burning among O on Rh (with 0.44 of a layer, against the measured 0.5), and the mean absolute error was 0.18 eV (20% of the mean size) in rev-vdW-DF2, 0.33 (37%) in r²SCAN+rVV10, 0.18 (21%) in optB88-vdW and 0.27 (30%) in RPBE. These are too few for a pass.", "A lower arrangement may exist. A fragment that is no step's reactant has seldom had such a start.", "Of 161 random states and tops on covered faces, a search twice as long from another seed found one lower by over 0.1 eV for 29 (18%), by 1.12 eV at most, and only a higher one for 25. It found one for 1 of the 2 that had none.", "In 14 random cases with no spin in the narrower cells, VASP's r²SCAN+rVV10 gave the saddles' heights over their two ends within 0.008 eV of this program's on average (1.0% of their mean size), and 0.04 eV at worst."], "outcome": "The top is a saddle that was converged on DFT's forces, with a negative curvature along its mode. DFT relaxations from its two sides gave the structures before and after it. Those could stop at 0.05 eV/Å, so either may be a shelf and no true minimum.", "top_above_the_reactants_eV": {"covered": {"rev-vdW-DF2": 0.1, "r²SCAN+rVV10": 0.24, "optB88-vdW": 0.04, "RPBE": 0.08, "range": "0.20 eV, 174% of their mean size (0.20 eV without RPBE)"}, "clean": {"rev-vdW-DF2": 0.14, "r²SCAN+rVV10": 0.1, "optB88-vdW": 0.14, "RPBE": 0.09}}, "top_above_the_free_molecule_eV": {"covered": {"rev-vdW-DF2": -2.94, "r²SCAN+rVV10": -3.28, "optB88-vdW": -2.97, "RPBE": -0.8, "range": "2.48 eV, 99% of their mean size (0.34 eV without RPBE)", "signs": "agree"}, "clean": {"rev-vdW-DF2": -3.2, "r²SCAN+rVV10": -3.6, "optB88-vdW": -3.15, "RPBE": -1.77}}, "rise_of_the_top_from_the_clean_face_eV": {"rev-vdW-DF2": 0.26, "r²SCAN+rVV10": 0.32, "optB88-vdW": 0.18, "RPBE": 0.97, "range": "0.79 eV, 183% of their mean size (0.14 eV without RPBE)", "signs": "agree"}, "entrance": "PET-MAD pressed the molecule through the layer onto the slab and lifted it off in several ways, and DFT relaxed only the highest point of the lowest one or two, with the height of its centre held and springs that keep its bonds from stretching far, which can raise it. A point whose layer then moved by over 0.8 Å is passed over, so the easiest way in may be lower. It lay 5.7 Å from the slab, and at -0.21 eV against the free molecule in rev-vdW-DF2. So no clear barrier over the gas was seen, but the potential may hide one further in. The layer moved by up to 0.3 Å in that relaxation, so a point further in may lie higher.", "rates": {"about": "By transition-state theory, at kT/h over the highest in free energy of the top and the two sides, with no tunnelling, diffusion or count of equivalent paths. Where two fragments meet, a constant is per site, and is to be multiplied by both coverages. The adsorbate's atoms vibrate harmonically on a rigid slab, with imaginary modes and those under 50 cm⁻¹ raised to that, which understates the entropy of what is loosely bound. They leave out the layer's own vibrations and the entropy of its arrangements. The products apart have no energy here, so no rise to them is counted.", "°C": [200, 300, 400], "forward": {"rev-vdW-DF2_zero_point_change_to_the_top_eV": -0.01, "rev-vdW-DF2_prefactor_over_the_top_at_300_°C_per_s": "5.7e+12", "log10_rate_constant_per_s": {"rev-vdW-DF2": [11.8, 12.0, 12.1], "r²SCAN+rVV10": [10.4, 10.8, 11.1], "optB88-vdW": [12.5, 12.5, 12.6], "RPBE": [12.1, 12.2, 12.3], "range": [2.1, 1.7, 1.5], "range_without_RPBE": [2.1, 1.7, 1.5]}}, "from_the_gas": {"about": "Of an ideal gas that is trapped at every collision, and then either leaves or takes this step, on 15 sites a nm². It assumes a free way to where the path begins, which may be a ready hole in the layer, so the real chance may be orders of magnitude lower.", "collisions_per_site_and_s_at_10_Pa": [5800.0, 5300.0, 4900.0], "log10_chance_per_collision_if_the_way_in_is_free": {"rev-vdW-DF2": [0.0, 0.0, 0.0], "r²SCAN+rVV10": [0.0, 0.0, 0.0], "optB88-vdW": [0.0, 0.0, 0.0], "RPBE": [0.0, 0.0, -0.2], "range": [0.0, 0.0, 0.2], "range_without_RPBE": [0.0, 0.0, 0.0]}}}, "in_rev-vdW-DF2": {"apart": {"RhCl(CO)2*": "Rh to 2 Al and 2 Rh; C to 1 Rh; Cl to 1 Rh"}, "along_the_path": {"before": {"eV_against_the_top_on_the_structures_mesh": -0.03, "parting_Rh1–Cl6_Å": 2.53, "bonded": "Rh to 2 Al and 2 Rh; C to 1 Rh; Cl to 1 Rh"}, "top": {"eV_against_the_top_on_the_structures_mesh": 0.0, "parting_Rh1–Cl6_Å": 2.79, "bonded": "Rh to 2 Al and 2 Rh; C to 1 Rh; Cl to 1 Rh"}, "after": {"eV_against_the_top_on_the_structures_mesh": -0.34, "parting_Rh1–Cl6_Å": 3.65, "bonded": "Rh to 2 Al and 2 Rh; C to 1 Rh; Cl to 1 Al and 1 Rh"}}, "at_the_top": {"bonds_to_the_slab_Å": {"Rh1–Al(s)": [2.42, 2.72], "Rh1–Rh(s)": [2.82, 3.06], "C4–Rh(s)": [2.05], "Cl6–Rh(s)": [2.44]}, "own_bonds_Å": {"Rh1–C2": 1.91, "C2–O3": 1.15, "Rh1–C4": 1.96, "C4–O5": 1.19, "Rh1–Cl6": 2.79}, "bader_charge_e": -1.17, "bader_charges_e": {"Rh1": -0.23, "C2": 0.99, "O3": -1.1, "C4": 0.8, "O5": -1.12, "Cl6": -0.51}, "work_function_eV": {"the_layer_alone": 4.43, "with_it": 4.88}, "wavenumbers_cm-1": "59i 65 68 70 96 98 120 145 220 229 317 366 395 423 447 531 1743 2002", "to_the_nearest_spectators_Å": ["O5–H(l) 2.50", "Rh1–H(l) 2.55", "Rh1–H(l) 2.79"], "structure_Å": "Rh1 0.00 0.00 2.00; C2 0.70 0.78 3.60; O3 1.06 1.31 4.56; C4 -1.60 1.14 2.02; O5 -2.19 1.75 2.84; Cl6 2.30 -1.54 2.31; Al(s) 0.89 0.95 -0.04; Al(s) -0.93 -1.61 0.02; Rh(s) 1.67 -1.53 -0.05; Rh(s) -1.78 0.88 -0.01; H(l) -4.50 2.64 2.51; H(l) -0.51 -2.35 2.85; H(l) -2.45 -1.23 2.50"}}, "notes": ["The clean face's top is no saddle."], "doubts": ["Some of these results are doubtful; see the notes after them."], "notes_on_the_results": {"doubts": ["In rev-vdW-DF2 2 of 5 starts of RhCl(CO)2* on the clean face didn't stay as they were. The lowest of those became Rh(CO)2* + Cl*, 0.73 eV below the given state, which may be short-lived.", "On PET-MAD 31 of 112 starts of RhCl(CO)2* on the clean face broke up, so it may split as it lands. Its state is only the lowest that stayed whole."]}, "run_times": ["a search for a fragment's layers with the learned potential PET-MAD (148 atoms): 6,263 s on 16 vCPUs (AMD EPYC).", "anneals by molecular dynamics, and relaxations with a learned potential, and not DFT (92 atoms): 161 s on one shared H100.", "relaxations with a learned potential, and not DFT (92 atoms): 2 s on one shared H100.", "rev-vdW-DF2 relaxation of a slab in our DFT code, 4 runs (92 atoms): 83 to 203 s each on 16 vCPUs (AMD EPYC).", "rev-vdW-DF2 single point on a slab in our DFT code, with a search for lower electronic states, 3 runs (92 to 98 atoms): 28 to 416 s each on 16 vCPUs (Intel Xeon).", "a search for a fragment's poses with the learned potential PET-MAD (70 atoms): 886 s on 16 vCPUs (AMD EPYC).", "a search for a step's saddles with the learned potential PET-MAD, 2 runs (70 to 98 atoms): 892 to 1,103 s each on 16 vCPUs (AMD EPYC).", "a search for a fragment's poses among spectators with the learned potential PET-MAD (98 atoms): 931 s on 16 vCPUs (Intel Xeon).", "rev-vdW-DF2 search for a saddle and its ends in our DFT code, with the learned potential PET-MAD choosing the steps (98 atoms): 534 s on 16 vCPUs (AMD EPYC).", "r²SCAN+rVV10 single point on a slab in our DFT code, with a search for lower electronic states, 2 runs (92 to 98 atoms): 132 to 175 s each on 16 vCPUs (AMD EPYC, Intel Xeon).", "optB88-vdW single point on a slab in our DFT code, with a search for lower electronic states, 2 runs (92 to 98 atoms): 34 to 48 s each on 16 vCPUs (AMD EPYC).", "RPBE single point on a slab in our DFT code, with a search for lower electronic states, 2 runs (92 to 98 atoms): 28 to 42 s each on 16 vCPUs (AMD EPYC).", "rev-vdW-DF2 force constants of an adsorbate by finite differences in our DFT code (98 atoms): 882 s on 16 vCPUs (Intel Xeon)."]}